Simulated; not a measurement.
{"formula": "YScCu3", "space_group": "Cmcm", "property": "relaxed structure and formation energy", "method": {"name": "r²SCAN", "program": "dft", "known_error": "On alloys and other crystals with few anions or none in our tests, it missed measured formation enthalpies by 0.05 eV per atom and volumes by 1.5% on average. Its competing phases and elements may have used any of our builds. Put on one zero, their energies agreed within 0.13 meV per atom in nine of ten, but about one magnetic run in fifty ended in another state."}, "notes": ["A learned potential took the relaxation's first steps, and DFT finished it. No distortion of lower symmetry was looked for, except any that an order of spins or orbitals brings, so the crystal may be unstable against one.", "The hull is built from a list of measured and predicted phases of these elements, in the same method. Most of those were relaxed by a learned potential and then loosely by DFT, which in a few left the potential's cell as it was.", "In our tests the cohesive energies of 22 transition metals missed by 0.4 eV per atom on average, and a compound carries its elements' errors in proportion.", "The states at the Fermi level are averaged over about 0.1 eV.", "A label such as Cu1 counts that element's sites, in the structure's order.", "The formation energy is relative to hcp Y (ferromagnetic in r²SCAN, unlike the real metal; the moments lower that metal by about 40 meV per Y atom), hcp Sc (ferromagnetic in r²SCAN, unlike the real metal; the moments lower that metal by about 40 meV per Sc atom) and fcc Cu.", "Our list of phases has no other structure of this formula, so none was compared."], "structure": {"cell": {"a": 3.499, "b": 24.509, "c": 4.193}, "sites": [["Y", "4c", 0, 0.0751, 0.25], ["Sc", "4c", 0, 0.7924, 0.25], ["Cu", "4c", 0, 0.3765, 0.25], ["Cu", "4c", 0, 0.4753, 0.25], ["Cu", "4c", 0, 0.6786, 0.25]], "relaxed_in": "r²SCAN", "before_relaxation": {"source": "a calculated one from the Alexandria database", "space_group": "Cmcm", "cell": {"a": 3.458, "b": 24.826, "c": 4.262}, "sites": [["Y", "4c", 0, 0.0754, 0.25], ["Sc", "4c", 0, 0.7918, 0.25], ["Cu", "4c", 0, 0.3765, 0.25], ["Cu", "4c", 0, 0.4755, 0.25], ["Cu", "4c", 0, 0.6787, 0.25]]}}, "values": {"formation_energy_eV_per_atom": -0.225, "energy_above_hull_meV_per_atom": 30, "cohesive_energy_eV_per_atom": 4.19, "band_gap_eV": 0.0, "states_at_fermi_level_per_eV_per_atom": 0.68, "unenhanced_sommerfeld_coefficient_mJ_per_K2_per_mol_of_atoms": 1.61, "density_g_per_cm3": 5.99, "volume_Å3_per_atom": 17.98, "magnetic_order": "none", "dimensions_of_bonding": 3, "is_polar": false, "nearest_neighbours_Å": {"Cu–Cu": 2.42, "Sc–Cu": 2.7, "Y–Cu": 2.98}, "neighbours": {"Y": "12 Cu at 2.98 to 3.08 Å and 2 Y at 3.50 Å", "Sc": "7 Cu (2 at 2.70, 1 at 2.79 and 4 at 2.82 Å) and 6 Sc (4 at 3.43 and 2 at 3.50 Å)", "Cu1": "3 Cu (1 at 2.42 and 2 at 2.49 Å), 2 Sc at 2.70 Å and 4 Y at 2.98 Å", "Cu2": "3 Cu at 2.42 Å and 6 Y (4 at 3.00 and 2 at 3.01 Å)", "Cu3": "2 Cu at 2.49 Å (114° apart), 5 Sc (1 at 2.79 and 4 at 2.82 Å) and 2 Y at 3.08 Å"}, "shortest_distances_of_other_pairs_Å": {"Y–Sc": 3.86}, "lowest_mixture_of_other_formulas": [{"formula": "YCu2", "space_group": "Imma", "share_of_atoms": 0.6, "formation_energy_eV_per_atom": -0.244, "structure_is_from": "the Materials Project"}, {"formula": "ScCu", "space_group": "Pm-3m", "share_of_atoms": 0.4, "formation_energy_eV_per_atom": -0.27, "structure_is_from": "the Materials Project"}], "energy_above_that_mixture_meV_per_atom": 30}, "notes_on_the_results": {"notes": ["No lower state came from starting with parallel or opposed spins."]}, "run_times": {"relaxation_and_ground_state": ["The learned potential PET-MAD, first guess at the structure, which DFT may not use (10 atoms): 13 s on 4 vCPUs (AMD EPYC).", "r²SCAN single point, 8 runs (10 atoms): from 17 s (200 k-points, light settings) to 50 s (200 k-points, spin-polarised, light settings) on 4 vCPUs (Intel Xeon), summing to 4.2 min.", "r²SCAN single point, 4 runs (20 atoms, spin-polarised, light settings): from 15 s (100 k-points) to 22 s (120 k-points) on 16 vCPUs (AMD EPYC), summing to 70 s.", "r²SCAN relaxation (10 atoms, 336 k-points, 5 steps): 18 s on 16 vCPUs (Intel Xeon).", "r²SCAN single point with band energies (10 atoms, 384 k-points, bands at 239 k-points): 11 s on 16 vCPUs (AMD EPYC).", "Together these used 44 vCPU-minutes."]}}